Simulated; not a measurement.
{"formula": "Sc6Ru5Rh", "space_group": "Immm", "property": "Bader charges", "method": {"name": "r²SCAN, with Bader's analysis of the density", "program": "our DFT code", "known_error": "In our tests on over 100 crystals, our DFT code's and VASP's mean charges of an element differed by 0.01 e in the median, and by about 0.3 e at most, in perchlorates, where our DFT code's match a calculation with all the electrons."}, "notes": ["A Bader charge is not an oxidation state: in a salt it's usually smaller, and in an alloy it also counts how the atoms share the space.", "Our own script averages the atoms' charges, and gives any maximum of the density on a bond between two like atoms of a non-metal or metalloid to those atoms.", "Electrons between the atoms, as in an electride, count as an atom's unless the density has a maximum there."], "structure": {"cell": {"a": 4.519, "b": 6.388, "c": 13.554}, "sites": [["Sc", "4g", 0, 0.2465, 0], ["Sc", "8l", 0, 0.2517, 0.3321], ["Ru", "2b", 0, 0.5, 0.5], ["Ru", "4i", 0, 0, 0.1667], ["Ru", "4j", 0.5, 0, 0.3344], ["Rh", "2c", 0.5, 0.5, 0]], "relaxed_in": "r²SCAN", "starting_structure": "a calculated one from the Alexandria database"}, "values": {"mean_charges_e": {"Sc": 1.49, "Ru": -1.49, "Rh": -1.51}, "mean_basin_volumes_Å3": {"Sc": 10.0, "Ru": 22.6, "Rh": 22.6}}, "ground_state": {"method": "r²SCAN", "program": "our DFT code", "energy_above_hull_meV_per_atom": 0, "magnetic_order": "none"}, "run_times": {"this_property": ["Our DFT code, r²SCAN single point with Bader charges (12 atoms, 480 k-points): 16 s on 16 vCPUs (AMD EPYC)."]}}